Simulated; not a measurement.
{"formula": "CsK2InAs2", "space_group": "Ibam", "property": "orbital make-up of the electronic states", "method": {"name": "r²SCAN+rVV10, with Löwdin's projections of the states", "program": "our DFT code", "known_error": "In our tests on 61 crystals, our DFT code and VASP agreed within 0.05 eV on a centre and 1 point on a share nine times in ten, but another choice of orbitals often changes a share by 10 to 60% of itself, and typically moves a centre by 0.1 eV, or by 0.3 for an early metal's d and 0.7 for a metal's p."}, "notes": ["Our DFT code projects the states on free atoms' orbitals, made orthogonal by Löwdin's method, and our own script averages over energy, so counts and shares are approximate.", "A shell's centre is the mean energy of the middle 80% of its filled states, over all its element's atoms, and its marks are the means around their 10% and 90% points. Its count includes its share of the bonds, so a formally empty shell has one too.", "Energies are from the valence-band top, and states are counted down to −17 eV. A shell may have gaps between its marks, so its centre is a mean and needn't be a level. Weight in a distant band can pull a mark far out, and the centre too.", "The shares of the highest filled and the lowest empty state are means over any states that are degenerate with them. Those within 0.3 eV can differ, since a flatter band nearby can outweigh that state.", "The empty d shell of Cs isn't projected on, so the other atoms' shares take in part of that weight.", "These states are calculated without spin–orbit coupling, which would split Cs 5p and In 5p."], "caution": "Some of these results are doubtful; see the notes after them.", "structure": {"cell": {"a": 8.684, "b": 13.983, "c": 7.124}, "sites": [["Cs", "4a", 0, 0, 0.25], ["K", "8j", 0.1797, 0.3172, 0], ["In", "4b", 0.5, 0, 0.25], ["As", "8j", 0.1752, 0.5997, 0]], "relaxed_in": "r²SCAN+rVV10", "starting_structure": "a calculated one from the Open Quantum Materials Database"}, "values": {"filled_shells": {"Cs 5p": {"electrons_per_atom": 5.9, "centre_eV": -9.64, "lower_mark_eV": -10.6, "upper_mark_eV": -8.9}, "K 3p": {"electrons_per_atom": 6.0, "centre_eV": -14.67, "lower_mark_eV": -14.7, "upper_mark_eV": -14.5}, "In 5s": {"electrons_per_atom": 1.1, "centre_eV": -5.23, "lower_mark_eV": -10.3, "upper_mark_eV": -4.0}, "In 5p": {"electrons_per_atom": 1.8, "centre_eV": null, "lower_mark_eV": null, "upper_mark_eV": -1.0}, "As 4s": {"electrons_per_atom": 1.7, "centre_eV": -9.41, "lower_mark_eV": -10.5, "upper_mark_eV": -6.3}, "As 4p": {"electrons_per_atom": 4.3, "centre_eV": -1.09, "lower_mark_eV": -3.6, "upper_mark_eV": -0.2}}, "shares_within_0.3_eV_of_the_valence_band_top_percent": {"As 4p": 91, "In 5p": 1, "the rest": 8}, "shares_within_0.3_eV_of_the_conduction_band_bottom_percent": {"As 4s": 18, "As 4p": 15, "In 5s": 2, "the rest": 65}, "shares_of_the_highest_filled_state_percent": {"As 4p": 95, "the rest": 5}, "shares_of_the_lowest_empty_state_percent": {"As 4s": 22, "As 4p": 5, "In 5s": 1, "the rest": 72}}, "ground_state": {"method": "r²SCAN+rVV10", "program": "our DFT code", "energy_above_hull_meV_per_atom": 51, "magnetic_order": "none"}, "notes_on_the_results": {"notes": ["Part of In 5p lies far down, among the s bands, which pull its lower mark down to −10.0 eV, and can pull its centre too, which comes out at −3.79 eV, so neither is given as a value.", "The highest energy at which Cs 5p holds most of the states is −8.64 eV, and the next band begins 3.85 eV above that. The highest energy at which K 3p holds most of the states is −14.59 eV, with no empty range between that and the next filled states.", "The rest of the states lies in shells that aren't named, such as most elements' outer s, or in no orbital, as between the atoms. At the conduction-band bottom it is so large that the named shells are a poor description. Most metals' empty p shells aren't projected on, so their neighbours' counts and shares take in part of that weight.", "The remaining notes are on the crystal's structure and ground state.", "At its size, the gap in r²SCAN+rVV10 is typically 20 to 40% too narrow, by our tests, and can be under half the real one."]}, "run_times": {"this_property": ["Our DFT code, r²SCAN+rVV10 single point with density of states (12 atoms, 5×5×5 k-mesh, 9×9×9 k-mesh for the density of states): 1.8 min on 16 vCPUs (Intel Xeon)."]}}